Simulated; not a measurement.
{"formula": "Cs2OsF6", "space_group": "I4/mmm", "property": "magnetic ground state among collinear orders", "method": {"name": "r²SCAN", "program": "dft", "known_error": "On insulators without a U in our tests, it told rightly whether a magnet has a net moment or is an antiferromagnet in 124 of 135, missed measured ordered moments by 0.4 μB on average, and gave an order to 9 of 22 that really have none. Its competing phases and elements may have used any of our builds. Put on one zero, their energies agreed within 0.13 meV per atom in nine of ten, but about one magnetic run in fifty ended in another state."}, "notes": ["The moments are spins alone, and a site's is that within a sphere whose radius is about 0.4 of its atom's shortest bond. That holds only a third to three quarters of a 4d or 5d ion's spin.", "A label such as F2 counts that element's sites, in the structure's order.", "The values with spin–orbit coupling rest on a further run, with no atom moved and the spins started along c. All the others leave it out.", "With spin–orbit coupling a gap in r²SCAN is usually too narrow, so it needn't be nearer the real one than the gap without.", "The magnetic orders were compared without spin–orbit coupling, which is strong on Os, and can change which is lowest."], "caution": "Some of these results are doubtful; see the notes after them.", "values": {"magnetic_order": "antiferromagnetic", "kind_of_order_is_decided_in_this_method": false, "net_moment_μB_per_formula_unit": 0.0, "site_moments_μB": {"Os": [0.99, -0.99], "F2": [0.04, -0.04], "F1": [0.1, -0.1]}, "with_spin_orbit": {"sizes_of_spin_moments_μB": {"Os": 0.9}}, "without_it_on_the_same_k_points": {"sizes_of_spin_moments_μB": {"Os": 0.99}}, "list_of_orders_from_another_structure_or_filling": [{"order": "spins opposed in 7/12 of the Os–Os pairs at 6.40 Å", "energy_meV_per_magnetic_atom": -216}, {"order": "the ground state's order (spins opposed in 2/3 of the Os–Os pairs at 6.40 Å)", "energy_meV_per_magnetic_atom": -190}, {"order": "spins opposed in half of the Os–Os pairs at 6.40 Å", "energy_meV_per_magnetic_atom": -64}, {"order": "parallel spins", "energy_meV_per_magnetic_atom": 0}]}, "structure": {"cell": {"a": 6.538, "c": 8.697}, "sites": [["Cs", "4d", 0, 0.5, 0.25], ["Os", "2a", 0, 0, 0], ["F", "4e", 0, 0, 0.2197], ["F", "8h", 0.2136, 0.2136, 0]], "relaxed_in": "r²SCAN", "starting_structure": "a calculated one from the Alexandria database"}, "ground_state": {"method": "r²SCAN", "program": "dft", "energy_above_hull_meV_per_atom": 7}, "notes_on_the_results": {"notes": ["By their coarse meshes of k-points, the list's energies can be several meV off.", "The crystal's relaxation began in space group Fm-3m with 9 atoms in the primitive cell, and didn't keep that symmetry.", "The crystal lies 7 meV per atom above another structure of this formula, one built by analogy with a form of Cs₂ReF₆, in space group P-3m1.", "The magnetic order is undecided, since the lowest states are too close to rank with confidence. One of them has a net moment of 2.0 μB per formula unit, and the values are for another. Spins are opposed in all of the Os–Os pairs at 6.35 Å and in none at 6.54 Å. The spins form alternating (001) layers, 4.3 Å apart. In the usual cubic axes of the undistorted crystal, they are (100) layers. With its spins parallel, the net moment is 2.00 μB per formula unit, which counts the spin outside the spheres too.", "This is the lowest state found from nine collinear starts. The list's distances and energies, per Os, are from rougher runs with fewer k-points, on the structure to which parallel spins first relaxed. With the two compared states relaxed and with the full k-points, this state lies 0.4 meV per Os below parallel spins. The order that is lowest in the list ends 0.1 meV per Os above this one. The list leaves out the state without moments, which lies at +777. In the list, the states at −64 and 0 are metals.", "The starting structure's symmetry leaves electrons in a partly filled degenerate level, which this order's lower symmetry splits. Parallel spins weren't found with the same distortion, so the small difference between the two may hold more than a coupling of the spins.", "The list is from before parallel spins gained 256 meV per Os, so its differences hold much of that gain, and aren't couplings of the spins.", "Without a U, the gap in r²SCAN of a compound with moments on an open d shell can be several times too narrow.", "By the formula's charges, its Os has four 5d electrons, and in an octahedron spin–orbit coupling usually leaves such an ion with no moment (J = 0). So the real crystal may well have no moments on Os, and no order of them. In our tests K₂OsBr₆ and Ba₂YIrO₆ kept their moments even with the coupling, though both are really non-magnetic (Warzanowski et al., doi:10.1103/PhysRevB.108.125120, 2023; and Hammerath et al., arXiv:1707.06027, 2017)."]}}